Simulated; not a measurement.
{"formula": "Pt4Ag", "space_group": "R-3m", "property": "optical response and colour of a metal", "method": {"name": "r²SCAN", "program": "dft", "known_error": "In our tests on 21 metals, its reflectance near 633 nm missed the measured one by 4 percentage points in the median, but by 19 to 28 in copper, TiN and AuAl₂, and in an earlier test by 38 in VN."}, "notes": ["The spectrum is that of independent particles, without local fields or spin–orbit coupling. The free electrons' damping isn't calculated, but taken as 0.1 eV. The transitions between bands are smeared by 0.1 eV, and their lifetimes, which would smooth peaks and dips, are left out.", "A reflectance is a flat surface's at normal incidence, and the colour is that of its mirror reflection in daylight. They and ε are means over polarisations. The film is free-standing and has that mean ε, and the sunlight is AM1.5G. The sphere is far smaller than the wavelength, and a value for a range is a mean over photon energy.", "r²SCAN puts the filled d bands of Ag too high, so any transitions from them begin too low, in a true metal by some tenths of an eV.", "The lowest plasmon is taken as the first energy at which ε₁ rises through zero with an ε₂ under 2, or under 5 if that zero is sharp."], "structure": {"cell": {"a": 2.771, "c": 35.138}, "sites": [["Pt", "6c", 0, 0, 0.1995], ["Pt", "6c", 0, 0, 0.4012], ["Ag", "3a", 0, 0, 0]], "relaxed_in": "r²SCAN", "starting_structure": "a calculated one from the Materials Project"}, "values": {"unscreened_plasma_energy_of_free_electrons_eV": 6.82, "least_unscreened_plasma_energy_over_polarisations_eV": 4.88, "polarisation_of_plasmon_and_onset": "across c", "lowest_plasmon_eV": null, "interband_onset_eV": null, "reflectance_percent": {"450 nm": 66, "550 nm": 71, "633 nm": 74, "650 nm": 75}, "permittivity_at_633_nm": {"ε1": -17, "ε2": 19}, "interband_ε2": {"0.5 eV": 125, "0.75 eV": 70, "1 eV": 46, "1.25 eV": 35, "1.5 eV": 27, "2 eV": 18, "3 eV": 11, "5 eV": 4.6}, "plasmonic_quality_−ε1/ε2_at_633_nm": 0.94, "colour_CIELAB": {"L*": 87, "a*": 0, "b*": 4, "C*": 4}, "sunlight_absorbed_by_an_opaque_piece_percent": 23, "daylight_through_a_10_nm_film_percent": 21, "width_of_hyperbolic_range_eV": 0.0, "absorption_of_a_small_sphere_in_water_um2_per_um3": {"400 to 700 nm": 14, "700 to 1350 nm": 2.4}, "mean_interband_ε2_from_800_to_2500_nm": 54}, "ground_state": {"method": "r²SCAN", "program": "dft", "energy_above_hull_meV_per_atom": 24, "magnetic_order": "none"}, "notes_on_the_results": {"notes": ["The free electrons' plasma energy is 6.82 eV (7.6 across c and 4.9 along c). The plasmon is given for light polarised across c, where the crystal conducts best. That polarisation's ε₁ first rises through zero at 6.06 eV, but with an ε₂ of 3.6 that is too damped to count as a plasmon. With such a loss a zero counts only if its width is under a fifth of its energy, and this one's width is 3.15 eV. That polarisation has no plasmon up to 24 eV.", "For light polarised across c, the ε₂ of the transitions between bands is already over 1 at 0.3 eV, the lowest energy that is looked at, so no onset is given.", "At 633 nm, depending on the polarisation, it reflects 76% across c and 70% along c, a contrast of 7 points by the unrounded values.", "The absorption of a small sphere of it in water has no strong, clear peak between 0.5 and 5 eV, but rises to 106 μm² per μm³ by 5 eV. The sphere's plasmon needs ε₁ near −3.5 and a small ε₂.", "From 5.93 eV to 6.06 eV, ε₁ is negative for one polarisation and positive for another. But to count as hyperbolic it has to be larger in size than ε₂ in both, and no such range is 0.05 eV wide. Within that stretch it comes nearest at 5.99 eV, where ε is −0.16 + 3.6i across c and 0.15 + 3.5i along c."]}, "run_times": {"this_property": ["r²SCAN single point with independent-particle optics (5 atoms, 1,024 k-points, 95 bands, k·p interpolation between the k-points): 71 s on 4 vCPUs (AMD EPYC)."]}}